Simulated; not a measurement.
{"formula": "C16H12I2", "space_group": "R-3m", "property": "effective masses", "method": {"name": "r²SCAN+rVV10 without spin–orbit coupling or phonons, as the bare bands' conductivity masses, averaged over each edge's carriers at 300 K", "program": "The DFT code and BoltzTraP2 26.3.1", "known_error": "We have no test on crystals of molecules, whose masses depend strongly on the functional, and whose real carriers often hop as small polarons."}, "notes": ["A carrier's mass is the harmonic mean over directions.", "The distance to the next band is the least at one k-point, among the states within 0.1 eV of the edge.", "Spin–orbit coupling on its heavy atoms can change the masses markedly.", "Spin–orbit coupling splits a degenerate valence top, and can make the holes' density-of-states mass lighter.", "Coordinates of k are in the reciprocal axes of the conventional cell.", "The remaining notes are on the crystal's structure and ground state.", "In a crystal of molecules, the gap in r²SCAN+rVV10 was typically 35 to 45% narrower than by G₀W₀ in our tests."], "caution": "Some of these results are doubtful; see the notes after them.", "values": {"electron_mass_mₑ": 1.4, "electron_masses_by_direction_mₑ": {"in the ab plane": 2.3, "along c": 0.74}, "electron_density_of_states_mass_mₑ": 1.5, "effective_density_of_conduction_states_at_300_K_per_cm3": 4.7e+19, "conduction_bottom_at": "zone-boundary point k = (0, 0, 1.5)", "distance_to_the_next_conduction_band_eV": 1.22, "hole_mass_mₑ": 1.8, "hole_masses_by_direction_mₑ": {"in the ab plane": 2.1, "along c": 1.4}, "hole_density_of_states_mass_mₑ": 5.0, "effective_density_of_valence_states_at_300_K_per_cm3": 2.8e+20, "valence_top_at": "zone-boundary point k = (0, 0, 1.5)", "distance_to_the_next_valence_band_eV": 0.0}, "structure": {"cell": {"a": 8.641, "c": 15.485}, "sites": [["C", "6c", 0, 0, 0.0469], ["C", "6c", 0, 0, 0.2193], ["C", "18h", 0.0862, 0.9138, 0.1625], ["C", "18h", 0.0857, 0.9143, 0.8951], ["H", "18h", 0.1537, 0.8463, 0.9199], ["H", "18h", 0.1545, 0.8455, 0.1867], ["I", "6c", 0, 0, 0.3593]], "relaxed_in": "r²SCAN+rVV10", "starting_structure": "a measured one from the Crystallography Open Database"}, "ground_state": {"method": "r²SCAN+rVV10", "program": "dft", "energy_above_hull_meV_per_atom": 524, "magnetic_order": "none"}, "notes_on_the_results": {"notes": ["Two bands meet at the valence top, to within 5 meV.", "HSE06 puts the valence top at zone-boundary point k = (0.5, 0, 0.5), so the holes' masses may differ from these.", "The remaining notes are on the crystal's structure and ground state.", "Its volume ends 7% smaller than in the measured structure from which it began. The calculation leaves out thermal and zero-point expansion."]}, "run_times": {"this_property": ["r²SCAN+rVV10 single point with band energies, 5 runs (30 atoms, 32 k-points): from 8 s (bands at 26 k-points) to 18 s (bands at 320 k-points) on 16 vCPUs, summing to 63 s.", "BoltzTraP2, band interpolation and Boltzmann transport (30 atoms, 6 bands, 419 irreducible k-points): 4 s on 4 vCPUs (AMD EPYC).", "Together these used 17 vCPU-minutes."]}}